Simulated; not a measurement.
{"formula": "AlN", "space_group": "P6_3mc", "property": "a dopant's or impurity's charge states, levels and formation energy", "of": {"defect": "La on Al's site"}, "series": ["Guests on Al's site in AlN (P6_3mc)", "La on Al's site in different crystals"], "results": {"r²SCAN": {"method": {"name": "r²SCAN supercell at one k-point, searched from several starting structures in PBEsol, corrected for its size, and set against HSE06's band edges, with the energies of the states that are stable or nearly so from a larger supercell of 156 atoms", "program": "VASP 6.6.1 for the supercells and the alignment of the band edges, and our DFT code for the host's permittivities, gap in HSE06 and competing phases, with our own scripts for the search, the relaxations and the size correction", "known_error": "As it's run here, against 16 measured levels of s and p elements on a site (12 in Si or Ge), this method was 0.09 eV off on average, or 7% of the gap (34% at worst), where guessing mid-gap is 31% off. That passed our mark. It gave no value for 2 more. The tests of the method as it's run here weren't blind: the calculation, and our rules for which values count, were refined after results on those cases had been seen, though nothing was fitted to them. Localised holes have come out as much as 0.8 eV too deep, which for Zn in Ga₂O₃ was 108% of the measured depth. Formation energies were checked only for 8 interstitial 3d metals in Si, and were 0.43 eV (16%) from measured ones on average, and mostly too low.", "formation_energies": "They are VASP's, all raised by 0.03 eV, which is our DFT code's difference from it on single points at a charge of 0, each with its own elements. That is because VASP's PAW files here are lighter."}, "values": {"host_band_gap_in_HSE06_eV": 5.6, "stable_charges": [1, 0], "transition_levels": [{"charges": "+1/0", "rests_on": "the carrier's orbital in the distorted cell without it, which avoids self-interaction", "above_valence_band_eV": 0.9, "below_conduction_band_eV": 4.7, "kind": "hole localised at the defect"}], "formation_energy_with_fermi_level_at_valence_band_top_eV": {"+1": 2.25, "0": 3.15, "-1": 8.98, "-2": 15.18}, "formation_energy_with_fermi_level_in_mid_gap_eV": 3.15, "growth_for_these_energies": {"favours_the_defect": "most", "chemical_potentials_from_elements_at_0_K_eV": {"La": -2.05, "Al": -2.23}, "in_equilibrium_with": ["solid La₂AlN₃ (structure by analogy)"]}, "unpaired_electrons": {"+1": 1, "0": 0}, "capture_of_a_carrier": {"charge_before": 1, "captures": "electron", "zero_phonon_line_eV": 4.7, "relaxation_energy_eV": 0.68, "mean_phonon_energy_meV": 69, "huang_rhys_factor": 9.8, "classical_barrier_to_nonradiative_capture_eV": 5.92, "emission_peak_if_radiative_eV": 4.02, "emission_width_at_300_K_eV": 0.55}}, "bader_charges": {"method": "Bader's partition of r²SCAN's density in our DFT code, on VASP's structures and spins, in units of e. They are usually much smaller than formal charges.", "by_the_cell's_charge": {"0": {"guest": 1.8, "atom_that_it_replaces": 2.5, "nearest_neighbours": [{"element": "N", "count": 4, "mean_charge": -2.33, "in_the_perfect_crystal": -2.5}]}}}, "second_code": {"method": "Our DFT code repeated the stable states in r²SCAN as single points on VASP's structures and spins, with its own PAW files and its own energies of the elements. It then searched each for a lower electronic state, with the spin free and the atoms held. The structures, the band edges, any change in a larger supercell and any hydrogen-like estimate are taken from the first calculation, so those aren't checked. For a localised carrier only the closed shell at its structure was repeated, since its energy is taken from that.", "levels_above_valence_band": {"(+1/0)": {"VASP_eV": 0.9, "dft_eV": 0.89, "difference_as_percent_of_the_gap": -0.2}}, "formation_energy_from_the_elements_in_mid_gap": {"VASP_eV": 3.29, "dft_eV": 3.33, "difference_as_percent": 1.0}, "search_by_charge": {"0": "It found no state more than 0.05 eV lower."}}}, "HSE06": {"method": {"name": "HSE06 supercell at one k-point, with the atoms relaxed from where r²SCAN left them after a search in PBEsol, and corrected for its size, with r²SCAN's changes of energy in a larger supercell of 156 atoms", "program": "Our DFT code, after the semilocal runs in VASP 6.6.1, with our own scripts for the search, the relaxations and the size correction", "known_error": "As it's run here, against 18 measured levels of s and p elements on a site (13 in Si or Ge), this method was 0.08 eV off on average, or 9% of the gap (36% at worst), and mostly too high, where guessing mid-gap is 32% off. That passed our mark. The tests of the method as it's run here weren't blind: the calculation, and our rules for which values count, were refined after results on those cases had been seen, though nothing was fitted to them. It usually binds a localised hole less deeply than the study in r²SCAN does."}, "values": {"host_band_gap_eV": 5.6, "stable_charges": [1, 0], "transition_levels": [{"charges": "+1/0", "above_valence_band_eV": 0.58, "below_conduction_band_eV": 5.02}], "capture_of_a_carrier": {"charge_before": 1, "captures": "electron", "zero_phonon_line_eV": 5.02, "relaxation_energy_eV": 0.79, "mean_phonon_energy_meV": 74, "huang_rhys_factor": 10.7, "classical_barrier_to_nonradiative_capture_eV": 5.66, "emission_peak_if_radiative_eV": 4.23, "emission_width_at_300_K_eV": 0.6}}}, "DD-RSH-CAM": {"method": {"name": "DD-RSH-CAM supercell at one k-point, with the atoms relaxed from where r²SCAN left them after a search in PBEsol, and corrected for its size, with r²SCAN's changes of energy in a larger supercell of 156 atoms", "program": "Our DFT code, after the semilocal runs in VASP 6.6.1, with our own scripts for the search, the relaxations and the size correction", "known_error": "As it's run here, against 16 measured levels of s and p elements on a site (13 in Si or Ge), this method was 0.10 eV off on average, or 10% of the gap (42% at worst), and mostly too high, where guessing mid-gap is 31% off. That passed our mark. It gave no value for 2 more. The tests of the method as it's run here weren't blind: the calculation, and our rules for which values count, were refined after results on those cases had been seen, though nothing was fitted to them. Localised holes have come out over 1 eV too deep, which for Li in MgO is over 150% of the measured depth."}, "values": {"host_band_gap_eV": 6.4, "stable_charges": [2, 1, 0], "transition_levels": [{"charges": "+2/+1", "above_valence_band_eV": 0.52, "below_conduction_band_eV": 5.88}, {"charges": "+1/0", "above_valence_band_eV": 1.21, "below_conduction_band_eV": 5.19}], "capture_of_a_carrier": {"charge_before": 1, "captures": "electron", "zero_phonon_line_eV": 5.19, "relaxation_energy_eV": 0.83, "mean_phonon_energy_meV": 73, "huang_rhys_factor": 11.4, "classical_barrier_to_nonradiative_capture_eV": 5.68, "emission_peak_if_radiative_eV": 4.35, "emission_width_at_300_K_eV": 0.62}}}}, "agreement": "The functionals r²SCAN, HSE06 and DD-RSH-CAM agree that this defect can turn positive (a donor level), but not on its charges: in r²SCAN and HSE06 it is stable at a charge of +1 and 0; in DD-RSH-CAM at +2, +1 and 0. A level counts here however deep it is, and needn't dope the crystal. The one level that can be compared is (+1/0): r²SCAN, HSE06 and DD-RSH-CAM put it 16%, 10% and 19% of the way up their gaps, and differ by 9% of the gap. These results aren't independent: the hybrids start from r²SCAN's structures and spins, or from each other's, and try no other charge, and r²SCAN takes HSE06's band edges.", "formation_energy_from_the_elements_in_mid_gap": {"about": "The guest comes from its element at 0 K, and any atom that it replaces returns to its own, so no compound limits their chemical potentials. The Fermi level is in the middle of HSE06's gap, and each method has its own lowest charge there. The elements have r²SCAN's structures and magnetic orders in each method, but for weak moments and moves worth under 0.05 eV, and any change that r²SCAN found in a larger supercell is added in each. Unless it's noted otherwise, the r²SCAN and rev-vdW-DF2 values are VASP's, shifted by our DFT code's difference from it on single points in r²SCAN. The HSE06 value comes from the same code and supercells as its levels, with no dispersion forces. The rev-vdW-DF2 value comes from single points in VASP on r²SCAN's structures and spins, at each charge within 0.5 eV of the lowest in r²SCAN. HSE06's and rev-vdW-DF2's formation energies haven't been checked against measurements. HSE06's value rests on elemental La, and a hybrid is poorly suited to a metal with partly filled d bands.", "r²SCAN": {"program": "VASP, shifted towards our DFT code", "charge": 0, "energy_eV": 3.33}, "HSE06": {"program": "our DFT code", "charge": 0, "energy_eV": 3.22, "by_charge_with_fermi_level_at_valence_band_top_eV": {"+1": 2.64, "0": 3.22}}, "rev-vdW-DF2": {"program": "VASP, shifted towards our DFT code", "charge": 0, "energy_eV": 3.38}, "agreement": {"on_the_sign": "they agree", "spread_eV": 0.16, "spread_as_percent_of_the_mean_size": 5}}, "explaining_quantities": {"about": "These are for the first supercell, and the charges that came out stable, except those whose energy is only an estimate. Each functional relaxes from the last one's structure, and stops once it's predicted to gain under 8 meV more (16 in r²SCAN, after its first step), so distances may be a few hundredths of an Å off its own minimum, or still the last one's. One k-point can split bonds that should be equal, by as much as 6% for a soft centre in a narrow gap, and so a splitting of that size doesn't show a real distortion. A guest's move off its site may be false too. Orbitals are Kohn–Sham ones at the supercell's one k-point, which misses the band edges, and count from that functional's own valence-band top with no correction for the cell's charge, so they aren't transition levels. The nearest atoms needn't all be bonded.", "host_band_edges_on_r²SCAN's_structure_with_the_mean_potentials_aligned": {"r²SCAN": {"valence_band_top_eV": 0.0, "conduction_band_bottom_eV": 4.91}, "HSE06": {"valence_band_top_eV": -0.65, "conduction_band_bottom_eV": 4.95}}, "host_static_permittivity_in_r²SCAN_principal_values": [7.8, 7.8, 9.2], "r²SCAN": {"moments_and_shares": "within VASP's atomic spheres", "nearest_atoms_of_the_replaced_atom_Å": {"N": [1.89, 1.89, 1.89, 1.9]}, "by_charge": {"+1": {"nearest_atoms_Å": {"N": [2.24, 2.26, 2.26, 2.31]}, "guest_off_its_site_Å": 0.18, "largest_move_of_a_host_atom_Å": 0.54, "percent_of_the_trapped_carrier_on_the_guest": 21}, "0": {"no_atom_moved_in_this_functional": true, "nearest_atoms_Å": {"N": [2.26, 2.26, 2.26, 2.32]}, "guest_off_its_site_Å": 0.02, "largest_move_of_a_host_atom_Å": 0.43, "the_cell's_moment_μB": 0, "highest_filled_orbital": {"eV": 0.25, "percent_on_the_guest": 17}, "lowest_empty_orbital": {"eV": 5.3, "percent_on_the_guest": 56}}}}, "HSE06": {"moments_and_shares": "Hirshfeld's and Voronoi's, in our DFT code", "nearest_atoms_of_the_replaced_atom_Å": {"N": [1.89, 1.89, 1.89, 1.9]}, "by_charge": {"+1": {"nearest_atoms_Å": {"N": [2.22, 2.24, 2.29, 2.3]}, "guest_off_its_site_Å": 0.15, "largest_move_of_a_host_atom_Å": 0.56, "the_cell's_moment_μB": 1, "moment_on_the_guest_μB": 0.11, "highest_filled_orbital": {"eV": 0.03, "percent_on_the_guest": 6}, "lowest_empty_orbital": {"eV": 1.56, "percent_on_the_guest": 11}}, "0": {"no_atom_moved_in_this_functional": true, "nearest_atoms_Å": {"N": [2.26, 2.26, 2.26, 2.32]}, "guest_off_its_site_Å": 0.02, "largest_move_of_a_host_atom_Å": 0.43, "the_cell's_moment_μB": 0, "highest_filled_orbital": {"eV": 0.18, "percent_on_the_guest": 9}, "lowest_empty_orbital": {"eV": 6.17, "percent_on_the_guest": 18}}}}, "DD-RSH-CAM": {"moments_and_shares": "Hirshfeld's and Voronoi's, in our DFT code", "nearest_atoms_of_the_replaced_atom_Å": {"N": [1.89, 1.89, 1.89, 1.9]}, "by_charge": {"+2": {"nearest_atoms_Å": {"N": [2.22, 2.22, 2.28, 2.36]}, "guest_off_its_site_Å": 0.14, "largest_move_of_a_host_atom_Å": 0.52, "the_cell's_moment_μB": 0, "highest_filled_orbital": {"eV": -0.2, "percent_on_the_guest": 5}, "lowest_empty_orbital": {"eV": 2.57, "percent_on_the_guest": 10}}, "+1": {"nearest_atoms_Å": {"N": [2.24, 2.25, 2.29, 2.31]}, "guest_off_its_site_Å": 0.15, "largest_move_of_a_host_atom_Å": 0.55, "the_cell's_moment_μB": 1, "moment_on_the_guest_μB": 0.11, "highest_filled_orbital": {"eV": 0.0, "percent_on_the_guest": 6}, "lowest_empty_orbital": {"eV": 2.87, "percent_on_the_guest": 12}}, "0": {"nearest_atoms_Å": {"N": [2.26, 2.26, 2.27, 2.33]}, "guest_off_its_site_Å": 0.01, "largest_move_of_a_host_atom_Å": 0.44, "the_cell's_moment_μB": 0, "highest_filled_orbital": {"eV": 0.14, "percent_on_the_guest": 9}, "lowest_empty_orbital": {"eV": 7.16, "percent_on_the_guest": 16}}}}}, "structure": {"host": {"relaxed_in": "r²SCAN", "relaxed_by": "our DFT code", "cell": {"a": 3.107, "c": 4.979}, "sites": [["Al", "2b", "1/3", "2/3", 0], ["N", "2b", "1/3", "2/3", 0.3816]], "starting_structure": "a measured one from the Crystallography Open Database"}, "defect_in_r²SCAN": {"supercell_vectors_Å": [[7.768, 2.691, -4.979], [-1.554, 8.072, -4.979], [7.768, 2.691, 4.979]], "the_16_nearest_atoms_from_the_guest_by_charge_Å": {"+1": [["N", 0.16, 2.14, -0.63], ["N", 1.95, -0.95, -0.63], ["N", -1.84, -1.09, -0.72], ["N", 0.16, 0.07, 2.3], ["N", 0.13, 0.06, -2.93], ["Al", -3.12, 0.07, 0.08], ["Al", -1.47, -2.76, 0.08], ["Al", -1.49, -0.87, -2.62], ["Al", -1.43, -0.84, 2.68], ["Al", 0.15, 1.94, -2.49], ["Al", 1.77, -0.86, -2.49], ["Al", -1.41, 2.85, 0.06], ["Al", 1.78, -2.67, 0.06], ["Al", 0.15, 1.9, 2.65], ["Al", 1.74, -0.84, 2.65], ["Al", 1.73, 2.82, 0.05]], "0": [["N", -0.01, 2.13, -0.73], ["N", -1.85, -1.06, -0.73], ["N", 1.85, -1.07, -0.74], ["N", 0.0, 0.0, 2.32], ["N", -0.01, 0.0, -3.02], ["Al", 1.56, 2.77, -0.03], ["Al", -1.62, -2.73, -0.02], ["Al", -1.63, -0.93, -2.57], ["Al", -0.01, 1.87, -2.57], ["Al", 1.62, -0.93, -2.58], ["Al", -1.59, -0.91, 2.6], ["Al", -0.01, 1.84, 2.6], ["Al", 1.59, -0.92, 2.61], ["Al", 3.19, -0.03, -0.02], ["Al", 1.62, -2.75, -0.02], ["Al", -1.58, 2.79, -0.02]]}}}, "notes": {"on all the methods": ["Charges from +2 to −4 were calculated, in a supercell of 64 atoms whose images lie 9.6 Å apart. There, at one mean-value k-point, away from Γ, VASP relaxed 60 defect structures with PBEsol, and then, with r²SCAN, the best at each charge that the defect held. A relaxation stops, often at its first step in the second functional, once it is predicted to gain under 4 meV more in the first or 8 meV in the second (16 after its first step), and that gain is counted. One that runs out of steps may have up to 50 meV left. The size correction (after Kumagai and Oba) uses a static permittivity of 7.8 to 9.2 by axis. Of the structures in PBEsol, 24 began from random distortions, at charges of +2, +1, 0 and −1. Where PBEsol left other forms near the best there, the lowest few were relaxed in r²SCAN too. Last, three in PBEsol began from the best structure of a nearby charge. That stage found no clearly lower state that is counted.", "An electron that might trap itself beside it wasn't sought.", "Only the nearest neighbours are listed, so longer bonds may be left out.", "Every value leaves out spin–orbit coupling, which in r²SCAN hardly changes the host's gap.", "The host was relaxed with its symmetry kept. On a coarser k-mesh that both codes took, VASP's gap with the supercell's PAW files differs from our DFT code's in HSE06 by −0.013 eV (−0.2%), and in DD-RSH-CAM by −0.056 eV (−0.9%). The conduction-band bottom is set by our DFT code's gap, so depths below it from VASP's cells would change by as much against VASP's own.", "DD-RSH-CAM's share of exact exchange comes from the electronic permittivity in r²SCAN, and wasn't made self-consistent. Fitted to the screening in the random-phase approximation on r²SCAN's bands, its inverse range is 1.43 Å⁻¹.", "The search can still miss a lower structure. In 91 settled defects of a random sample, twelve further random starting structures at each charge that they held lowered the least energy at some Fermi level by over 0.1 eV in 11, in r²SCAN's first supercell. The median of those falls was 0.4 eV (17% of the gap), and the largest 1.9 eV. Counting unstable charges too, 27 of 424 states fell by over 0.1 eV. This record's values include no such further random structures.", "To scale any error here, 0.1 eV is 1.8% of this crystal's gap in HSE06. The tests and other runs of ours that the methods' notes cite mostly used earlier builds of the programs."], "on r²SCAN": ["Aligned by the mean electrostatic potential, HSE06's valence-band top lies 0.65 eV below r²SCAN's, and its conduction-band bottom 0.04 eV above r²SCAN's, whose gap is 4.91 eV with the supercell's settings. Unless it is said below, a deep level stays put while those edges move, so its depth changes by that edge's shift.", "With r²SCAN, VASP also relaxed the states that are stable or nearly so in a larger supercell, of 156 atoms whose images lie 12.3 Å apart, and corrected them likewise. That changed their energies by −0.05 eV at +2, −0.04 eV at +1, −0.08 eV at +1 with the hole trapped, −0.05 eV at 0 and −0.07 eV at −1. The results include those changes, while the structures and the relaxation that follows a capture are the first cell's. Any other charge takes the change of the nearest one that was repeated without a trapped carrier. Counting from the valence-band top, the first cell alone gave (+2/+1) unsettled at 0.02 eV; (+1/0) at 0.87 eV.", "At the level (+1/0) the hole is localised on and around one N (one with 3 Al and 1 La neighbours). Its energy is taken from the orbital that it empties, in the distorted cell with that orbital filled, since r²SCAN would spread it out, and moves with the valence-band top from r²SCAN to HSE06. No negative state was found to be stable in the gap (though the crossing (0/−1) lies only 0.23 eV inside the conduction band).", "At a charge of 0, it has 4 N at 2.26 to 2.32 Å, where Al had 4 N at 1.89 Å. At a charge of +1 the defect has the localised hole. 51% of its orbital is on one N, with 21% on one La nearby. The N's 3 bonds to Al, of 1.85 Å, lengthen by between 0.05 and 0.08 Å, and its bond to La, of 2.26 Å, hardly changes.", "At a charge of +1 the defect can capture an electron from the conduction-band bottom, which frees 4.70 eV. The atoms then move, by 2.4 amu^½ Å in mass-weighted distance, and give 0.68 eV to phonons, so the emission peaks at 4.02 eV. Of that relaxation, 0.24 eV is the correction for the cell's size, mostly for the ions' polarisation beyond it. The motion and its forces are only those within the cell. By the forces that set off that motion, the phonons' mean energy is 69 meV, and so the Huang–Rhys factor is 9.8. That makes the band 0.51 eV wide at half its height in the cold, and 0.55 eV at 300 K. The two states' parabolas cross 5.9 eV up, which is the classical barrier to capture without light. Any error in HSE06's gap passes into these energies. Stiff modes rule the phonons' mean energy, so the Huang–Rhys factor is a lower bound. In our tests of an earlier version of this method in GaN, emission peaks were 0.15 to 0.9 eV too low, or 4 to 26% of its gap.", "Where La has a partly filled d or f shell, its levels are less sure, since r²SCAN misplaces such a shell.", "These numbers aren't settled, and are only for information. With the Fermi level at the valence-band top, the formation energy came out at 2.27 eV at a charge of +2.", "With the Fermi level at the valence-band top, the formation energy is 21.84 eV at a charge of −3 and 29.04 eV at −4. By these runs those charges are never stable, and in a larger cell the defect may not keep them.", "N₂ is taken as no richer than at 1000 K and 1 bar, and all else is at 0 K.", "The supercell's shape and volume were held, and the strain around this La reaches its images, so the formation energies may be too high or too low.", "HSE06 often makes so wide a gap too narrow, by a few tenths of an eV or, in the widest, by over 2 eV, so levels may lie further from one edge or both than is given, and one just inside the true gap may be missed. The edges' error also passes into the formation energies of charged states, and of those with a shallow or localised carrier.", "The chemical potentials rest on energies at 0 K in r²SCAN, by our DFT code, of the elements, the host and any competing phases, each relaxed within its symmetry and searched for lower magnetic states in small cells. Those phases were picked from lists of known and predicted crystals by earlier calculations and learned potentials' estimates, so one may have been missed. Unmeasured cells that seem to be only the host with a little of the guest weren't counted.", "The formation energy depends only on the difference between the two chemical potentials, and other pairs may give the same.", "The potentials depend on a compound of which our lists have no measured structure. If it isn't really so stable, the defect would usually cost less."], "on HSE06": ["Our DFT code then relaxed the perfect cell and eight of the defect's structures in HSE06, on the same lattice. The perfect cell's atoms hardly moved. The valence-band top and the gap of 5.60 eV are HSE06's by our DFT code for the crystal's own cell, whose atoms were relaxed likewise, but on a k-mesh and with its symmetry kept. That hardly changed the gap.", "At each structure's end our DFT code searched for a lower electronic state, with the net spin free. The atoms were held in that search, so it can miss a state that is lower only once they have moved. At a charge of +2 the state that counts is that search's, with opposed moments and no net spin, and lies 0.53 eV below the state with no net spin from which the search began, which is part of its gain on relaxing.", "With r²SCAN, VASP also relaxed the states that are stable or nearly so in a larger supercell, of 156 atoms whose images lie 12.3 Å apart, and corrected them likewise. That changed their energies by −0.05 eV at +2, −0.08 eV at +1, −0.05 eV at 0 and −0.07 eV at −1. HSE06 wasn't run in that cell, and its energies at those charges are given the same changes. Any other charge takes the change of the nearest one that was repeated without a trapped carrier. Where its own hole is spread and not trapped, that state takes the change of the one without it.", "As the Fermi level rises through the gap, the defect's charge goes from +1 to 0. (+1/0) lies 0.58 eV above the valence-band top and 5.02 eV below the conduction-band bottom. No negative state was found to be stable in the gap (though the crossing (0/−1) lies only 0.20 eV inside the conduction band).", "Counting from the valence-band top, the study from r²SCAN's energies, in the same gap, has (+1/0) at 0.90 eV. That study's energy at a charge of +1 isn't plain r²SCAN's, whose self-interaction tends to spread a carrier. The trapped hole's energy is taken from its orbital, as calculated in the same structure without that carrier.", "At a charge of 0, it has 4 N at 2.26 to 2.32 Å, where Al had 4 N at 1.89 Å. At a charge of +1, with one unpaired electron and 60% of the atoms' spin on one N, it has 4 N at 2.22 to 2.30 Å, where Al had 4 N at 1.89 Å.", "The defect's own relaxation in HSE06 gained 0.55 eV at +2, 0.01 eV at +1, 0.00 eV at 0, 0.01 eV at −1, 0.01 eV at −2, 0.01 eV at −3 and 0.02 eV at −4. With self-interaction taken out, the study in r²SCAN traps a hole 0.90 eV from the valence-band top, at a charge of +1. Methods can differ by half an eV or more on such a carrier, even on one structure.", "At a charge of +1 the defect can capture an electron from the conduction-band bottom, which frees 5.02 eV. The atoms then move, by 2.3 amu^½ Å in mass-weighted distance, and give 0.79 eV to phonons, so the emission peaks at 4.23 eV. Of that relaxation, 0.22 eV is the correction for the cell's size, mostly for the ions' polarisation beyond it. The motion and its forces are only those within the cell. By the forces that set off that motion, the phonons' mean energy is 74 meV, and so the Huang–Rhys factor is 11. That makes the band 0.57 eV wide at half its height in the cold, and 0.60 eV at 300 K. The two states' parabolas cross 5.7 eV up, which is the classical barrier to capture without light. Any error in HSE06's gap passes into these energies. Stiff modes rule the phonons' mean energy, so the Huang–Rhys factor is a lower bound. This hybrid's light, as it's calculated here, wasn't checked against measurement.", "Where La has a partly filled d or f shell, its levels are less sure, since its starting structures and spins come from semilocal functionals, and a hybrid too can misplace such a shell.", "HSE06 often makes so wide a gap too narrow, by a few tenths of an eV or, in the widest, by over 2 eV, so levels may lie further from one edge or both than is given, and one just inside the true gap may be missed.", "The search can miss holes that are trapped on separate anions, and the hybrid was given a further start for them only where its notes say so, on one choice of atoms. So a state with several holes may lie lower than any here, by some tenths of an eV or more, which would move or add levels on the valence band's side."], "on DD-RSH-CAM": ["Our DFT code then relaxed the perfect cell and ten of the defect's structures in DD-RSH-CAM, on the same lattice. The perfect cell's atoms hardly moved. The valence-band top and the gap of 6.40 eV are DD-RSH-CAM's by our DFT code for the crystal's own cell, whose atoms were relaxed likewise, but on a k-mesh and with its symmetry kept. That hardly changed the gap. DD-RSH-CAM's share of exact exchange falls from 100% at short range to 24% at long range, which is the inverse of the crystal's electronic permittivity, and is half way between at 0.3 Å.", "At each structure's end our DFT code searched for a lower electronic state, with the net spin free. The atoms were held in that search, so it can miss a state that is lower only once they have moved. At a charge of +2 the state that counts is that search's, with opposed moments and no net spin, and lies 1.08 eV below the state with no net spin from which the search began, which is part of its gain on relaxing.", "With r²SCAN, VASP also relaxed the states that are stable or nearly so in a larger supercell, of 156 atoms whose images lie 12.3 Å apart, and corrected them likewise. That changed their energies by −0.05 eV at +2, −0.08 eV at +1, −0.05 eV at 0 and −0.07 eV at −1. DD-RSH-CAM wasn't run in that cell, and its energies at those charges are given the same changes. Any other charge takes the change of the nearest one that was repeated without a trapped carrier. Where its own hole is spread and not trapped, that state takes the change of the one without it.", "As the Fermi level rises through the gap, the defect's charge goes from +2 to +1, then 0. (+2/+1) lies 0.52 eV above the valence-band top and 5.88 eV below the conduction-band bottom. (+1/0) lies 1.21 eV above the valence-band top and 5.19 eV below the conduction-band bottom. No negative state was found to be stable in the gap (though the crossing (0/−1) lies only 0.05 eV inside the conduction band).", "Counting from the valence-band top, the study from r²SCAN's energies, in HSE06's gap of 5.6 eV, has (+1/0) at 0.90 eV. That puts (+1/0) 4.70 eV below HSE06's conduction-band bottom. That study's energy at a charge of +1 isn't plain r²SCAN's, whose self-interaction tends to spread a carrier. The trapped hole's energy is taken from its orbital, as calculated in the same structure without that carrier.", "At a charge of 0, it has 4 N at 2.26 to 2.33 Å, where Al had 4 N at 1.89 Å. At a charge of +1, with one unpaired electron and 65% of the atoms' spin on one N, it has 4 N at 2.24 to 2.31 Å, where Al had 4 N at 1.89 Å. At a charge of +2, it has 4 N at 2.22 to 2.36 Å, where Al had 4 N at 1.89 Å.", "The defect's own relaxation in DD-RSH-CAM gained 1.11 eV at +2, 0.03 eV at +1, 0.01 eV at 0, 0.01 eV at −1, 0.01 eV at −2, 0.02 eV at −3 and 0.04 eV at −4. With self-interaction taken out, the study in r²SCAN traps a hole 0.90 eV from the valence-band top, at a charge of +1. Methods can differ by half an eV or more on such a carrier, even on one structure.", "At a charge of +1 the defect can capture an electron from the conduction-band bottom, which frees 5.19 eV. The atoms then move, by 2.2 amu^½ Å in mass-weighted distance, and give 0.83 eV to phonons, so the emission peaks at 4.35 eV. Of that relaxation, 0.23 eV is the correction for the cell's size, mostly for the ions' polarisation beyond it. The motion and its forces are only those within the cell. By the forces that set off that motion, the phonons' mean energy is 73 meV, and so the Huang–Rhys factor is 11. That makes the band 0.58 eV wide at half its height in the cold, and 0.62 eV at 300 K. The two states' parabolas cross 5.7 eV up, which is the classical barrier to capture without light. Any error in DD-RSH-CAM's gap passes into these energies. Stiff modes rule the phonons' mean energy, so the Huang–Rhys factor is a lower bound. This hybrid's light, as it's calculated here, wasn't checked against measurement.", "Where La has a partly filled d or f shell, its levels are less sure, since its starting structures and spins come from semilocal functionals, and a hybrid too can misplace such a shell.", "The search can miss holes that are trapped on separate anions, and the hybrid was given a further start for them only where its notes say so, on one choice of atoms. So a state with several holes may lie lower than any here, by some tenths of an eV or more, which would move or add levels on the valence band's side.", "This La has no valence electron left to give once the defect's charge is 0, so at +2 the further holes are on the host's atoms."]}, "run_times": ["HSE06 single point, with a search for lower states, in our DFT code (64 atoms): 76 s on 8 vCPUs (AMD EPYC).", "HSE06 relaxation, with a search for lower states, in our DFT code (64 atoms): 37 s on 8 vCPUs (AMD EPYC).", "HSE06 band edges of the host in our DFT code, 2 runs (4 atoms): 5 to 7 s each on 16 vCPUs (AMD EPYC, Intel Xeon).", "HSE06 relaxation of the host's own cell in our DFT code (4 atoms): 16 s on 8 vCPUs (Intel Xeon).", "HSE06 relaxation, with a search for lower states, in our DFT code, 8 runs (64 atoms): 10 to 24 s each on one H200.", "DD-RSH-CAM single point, with a search for lower states, in our DFT code (64 atoms): 127 s on 8 vCPUs (AMD EPYC).", "DD-RSH-CAM relaxation, with a search for lower states, in our DFT code (64 atoms): 60 s on 8 vCPUs (AMD EPYC).", "DD-RSH-CAM band edges of the host in our DFT code (4 atoms): 6 s on 16 vCPUs (AMD EPYC).", "DD-RSH-CAM relaxation of the host's own cell in our DFT code (4 atoms): 20 s on 8 vCPUs (Intel Xeon).", "DD-RSH-CAM relaxation, with a search for lower states, in our DFT code, 10 runs (64 atoms): 19 to 32 s each on one H200.", "HSE06 single point, with a search for lower states, in our DFT code (64 atoms): 9 s on one H200.", "DD-RSH-CAM single point, with a search for lower states, in our DFT code (64 atoms): 13 s on one H200.", "HSE06 single point of a reference in our DFT code, 2 runs (1 to 4 atoms): 12 to 67 s each on 8 vCPUs (AMD EPYC).", "r²SCAN single point, with a search for lower states, in our DFT code, 3 runs (64 atoms): 32 to 41 s each on 8 vCPUs (AMD EPYC).", "r²SCAN single point of a reference in our DFT code, 2 runs (1 to 4 atoms): 3 to 13 s each on 8 vCPUs (AMD EPYC, Intel Xeon)."]}